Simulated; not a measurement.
{"step": "cyclo[CH(SiCl3)CHCHCHCH]* → cyclo[CH(SiCl2)CHCHCHCH]* + Cl*", "face": "MnP-type RhSi(011)", "about": "Part of a network of reactions for the thermal atomic layer deposition of RhSi on itself. The slab was cut from the crystal at rev-vdW-DF2's lattice (a = 5.570, b = 3.107, c = 6.393 Å), and is 7.0 Å thick, with its lowest 50% of atoms held and Si outermost. In rev-vdW-DF2 it had the lowest surface energy of 38 endings of 9 low-index faces that aren't polar, each in its smallest cell, at chemical potentials midway between those of the film's equilibria with its two neighbouring solids. In rev-vdW-DF2's tests of this slab with Cl, CO and an adatom, a finer k-mesh than the energies' moved an energy of adsorption by up to 0.02 eV (1.2%), and more held layers by 0.05 eV (3.8%), where the percentages are of those energies' mean size. The film is taken to be this form of the crystal, though it may grow in another, or be amorphous.", "method": "Plane-wave PAW DFT in our DFT code. rev-vdW-DF2 made the structures and vibrations, from starts that learned potentials proposed, and r²SCAN+rVV10, optB88-vdW and RPBE are single points on those structures. optB88-vdW is close kin to rev-vdW-DF2, so their agreement shows little, and RPBE has no dispersion, so it binds large fragments too weakly. A star marks what is adsorbed. Each fragment is alone in its cell on a clean face, where a film that grows is crowded and rough. Energies are electronic, with no zero-point energy unless they say so. The slab is Rh48Si48, with its lowest 48 atoms held, in a cell of 1.58 nm² by 25 Å, with a dipole correction. Its k-mesh is 2×2 shifted for structures and 2×2 shifted for energies, which are extrapolated from a Gaussian smearing of 0.2 eV. Each energy had a search for lower electronic states. rev-vdW-DF2's also tested for a magnet, and the other methods have spin only where it found one. Wavenumbers are with the slab held still, so by the reduced mass the stretch of a bond to one of its atoms is too low, by up to about half where that atom is much the lighter. Reactants and products are each at their lowest found, and apart, from runs that aren't among those timed here. For a metal complex that any cycle doses, a whole silane, H2, O2, O3 and N2O, that is only among the forms in which it lands from the gas. Free molecules and solids were relaxed in rev-vdW-DF2 too, in cells and meshes of their own, and each method has one cutoff for them and the slab. Atoms count as bonded within 1.22 times the sum of their covalent radii plus 0.1 Å, and hollows of different stacking aren't told apart.", "search": "The learned potential PET-MAD began 18 scans and 40 guesses with the bonds half made, and refined the lowest, which it also tried at 24 other places. Another learned potential climbed from 32 copies of the lowest tops. DFT tried 2 of the lowest paths, and a lower one may exist. Moves between sites and conformers are taken to be faster than the step. One calculator jumped between all these structures, which is the likely cause of any warning on its trajectory's energy.", "known_errors": ["Against 15 barriers of small molecules on Ru, Rh, Ir and NiAl, derived from measurements (three are those of functionals that match molecular beams, one of them RPBE), the mean absolute error was 0.41 eV (46% of the mean size) in rev-vdW-DF2, 0.50 (55%) in r²SCAN+rVV10, 0.35 (39%) in optB88-vdW and 0.16 (18%) in RPBE. On average rev-vdW-DF2 put the 7 from the gas 0.56 eV (77%) too low, the 5 splittings on the surface 0.29 eV (31%) too low and the 3 recombinations 0.28 eV (22%) too high. In rev-vdW-DF2, 29 differences between them of over 0.2 eV (0.87 on average) were 58% off, and 86% had the right sign. So rev-vdW-DF2 missed our pass mark (0.2 eV and 25%, with differences under 50% off and 85% right in sign). RPBE met it. Trends between faces are barely tested. No measured case had a halogen, a precursor or a large ligand, or was on Mo or a silicide.", "A random 162 steps were searched again on PET-MAD alone, about three times as hard and from another seed. In rev-vdW-DF2 its top was over 0.1 eV lower (about 14% of a typical barrier) in 24, and that much higher in 11. Only 10 of the lower ones were converged saddles that lead to the products, and those were at most 0.5 eV lower.", "As a test of the program alone, VASP made r²SCAN+rVV10 single points on the same structures for 1099 steps of smaller fragments without spin. Its barriers differed from our DFT code's by a mean 0.004 eV (0.6% of their mean size), and by at most 0.03."], "outcome": "The top is a saddle that was converged on DFT's forces, with a negative curvature along its mode. DFT relaxations from its two sides gave the structures before and after it. Those could stop at 0.05 eV/Å, so either may be a shelf and no true minimum.", "top_above_the_reactants_eV": {"rev-vdW-DF2": 1.3, "r²SCAN+rVV10": 1.47, "optB88-vdW": 1.19, "RPBE": 1.37, "range": "0.28 eV, 21% of their mean size (0.28 eV without RPBE)"}, "top_above_the_free_molecule_eV": {"rev-vdW-DF2": -0.43, "r²SCAN+rVV10": -0.49, "optB88-vdW": -0.56, "RPBE": 0.9, "range": "1.46 eV, 245% of their mean size (0.13 eV without RPBE)", "signs": "differ, but only by RPBE's"}, "reaction_energy_eV": {"rev-vdW-DF2": -1.62, "r²SCAN+rVV10": -1.73, "optB88-vdW": -1.54, "RPBE": -0.87, "range": "0.86 eV, 60% of their mean size (0.19 eV without RPBE)", "signs": "agree"}, "rates": {"about": "By transition-state theory, at kT/h over the highest in free energy of the top and the two sides, with no tunnelling, diffusion or count of equivalent paths. Where two fragments meet, a constant is per site, and is to be multiplied by both coverages. The adsorbate's atoms vibrate harmonically on a rigid slab, with imaginary modes and those under 50 cm⁻¹ raised to that, which understates the entropy of what is loosely bound.", "°C": [200, 300, 400], "forward": {"rev-vdW-DF2_zero_point_change_to_the_top_eV": -0.06, "rev-vdW-DF2_prefactor_over_the_top_at_300_°C_per_s": "2.0e+13", "log10_rate_constant_per_s": {"rev-vdW-DF2": [-0.1, 2.3, 4.0], "r²SCAN+rVV10": [-1.9, 0.8, 2.8], "optB88-vdW": [1.1, 3.3, 4.8], "RPBE": [-0.8, 1.8, 3.5], "range": [3.0, 2.5, 2.0], "range_without_RPBE": [3.0, 2.5, 2.0]}}, "backward": {"rev-vdW-DF2_zero_point_change_to_the_top_eV": -0.03, "rev-vdW-DF2_prefactor_over_the_top_at_300_°C_per_s": "3.6e+13", "log10_rate_constant_per_s": {"rev-vdW-DF2": [-17.3, -11.9, -8.0], "r²SCAN+rVV10": [-20.2, -14.3, -10.1], "optB88-vdW": [-15.3, -10.2, -6.6], "RPBE": [-10.0, -5.8, -2.9], "range": [10.2, 8.5, 7.2], "range_without_RPBE": [4.9, 4.1, 3.5]}}, "from_the_gas": {"about": "Of an ideal gas that is trapped at every collision, and then either leaves or takes this step, on 15 sites a nm².", "collisions_per_site_and_s_at_10_Pa": [5700.0, 5200.0, 4800.0], "log10_chance_per_collision": {"rev-vdW-DF2": [-1.6, -2.3, -2.7], "r²SCAN+rVV10": [-1.0, -1.8, -2.3], "optB88-vdW": [-0.4, -1.1, -1.7], "RPBE": [-15.7, -14.0, -12.7], "range": [15.3, 12.9, 11.0], "range_without_RPBE": [1.2, 1.2, 1.0]}}}, "in_rev-vdW-DF2": {"apart": {"cyclo[CH(SiCl3)CHCHCHCH]*": "C to 1 Si (×2); C to 1 Rh (×2)", "Cl*": "Cl to 1 Si", "cyclo[CH(SiCl2)CHCHCHCH]*": "Si to 2 Rh; C to 1 Si (×2); C to 1 Rh (×2)"}, "along_the_path": {"before": {"eV_against_the_top_on_the_structures_mesh": -1.28, "parting_Si2–Cl4_Å": 2.06, "bonded": "C to 1 Si (×2); C to 1 Rh (×2)"}, "top": {"eV_against_the_top_on_the_structures_mesh": 0.0, "parting_Si2–Cl4_Å": 2.95, "bonded": "Cl to 1 Si; C to 1 Si (×2)"}, "after": {"eV_against_the_top_on_the_structures_mesh": -0.27, "parting_Si2–Cl4_Å": 4.81, "bonded": "Cl to 1 Si; C to 1 Si (×2); C to 1 Rh (×2)"}}, "at_the_top": {"bonds_to_the_slab_Å": {"Cl4–Si(s)": [2.19], "C7–Si(s)": [1.98], "C13–Si(s)": [1.98]}, "own_bonds_Å": {"Cl1–Si2": 2.07, "Si2–Cl3": 2.07, "Si2–C5": 1.9, "C5–C7": 1.56, "C7–C9": 1.5, "C9–C11": 1.35, "C5–C13": 1.56, "C11–C13": 1.5}, "bader_charge_e": -1.59, "bader_charges_e": {"Cl1": -0.72, "Si2": 2.17, "Cl3": -0.71, "Cl4": -0.7, "C5": -0.65, "C7": -0.54, "C9": -0.06, "C11": -0.05, "C13": -0.54}, "work_function_eV": {"clean": 4.84, "with_it": 4.86}, "moment_of_the_cell_μB": 0.47, "largest_move_of_a_slab_atom_Å": 0.25, "wavenumbers_cm-1": "80i 17 51 56 72 87 93 120 140 170 179 213 259 273 345 427 531 544 625 675 739 741 767 860 886 904 967 983 998 1042 1091 1136 1172 1206 1231 1315 1529 2706 2970 2990 3094 3113", "structure_Å": "Cl1 0.00 0.00 4.10; Si2 0.06 2.02 3.68; Cl3 -0.36 3.10 5.40; Cl4 2.66 1.90 2.30; C5 -1.07 2.45 2.21; H6 -0.38 2.20 1.36; C7 -2.36 1.60 2.13; H8 -2.37 0.67 2.72; C9 -3.44 2.58 2.47; H10 -4.48 2.28 2.65; C11 -2.99 3.85 2.45; H12 -3.61 4.73 2.62; C13 -1.54 3.93 2.13; H14 -0.97 4.65 2.74; Si(s) 3.18 1.56 0.20; Si(s) -2.72 1.20 0.23; Si(s) -1.42 4.44 0.22"}}, "notes": ["cyclo[CH(SiCl3)CHCHCHCH]* is taken as it lands from the gas, with no full bond from its Si to the slab. A form with one may be much lower, and may be the one in which it lands on another face."], "run_times": ["a search for a fragment's poses with the learned potential PET-MAD (110 atoms): 951 s on 16 vCPUs (AMD EPYC).", "a search for a step's saddles with the learned potential PET-MAD (110 atoms): 1,408 s on 16 vCPUs (AMD EPYC).", "rev-vdW-DF2 search for a saddle and its ends in our DFT code, with the learned potential PET-MAD choosing the steps, 3 runs (110 atoms): 681 to 5,002 s each on 16 vCPUs (AMD EPYC, Intel Xeon).", "rev-vdW-DF2 relaxation of a slab in our DFT code (96 atoms): 34 s on 16 vCPUs (AMD EPYC).", "rev-vdW-DF2 single point on a slab in our DFT code, with a search for lower electronic states, 4 runs (96 to 110 atoms): 30 to 705 s each on 16 vCPUs (AMD EPYC, Intel Xeon).", "r²SCAN+rVV10 single point on a slab in our DFT code, with a search for lower electronic states, 3 runs (96 to 110 atoms): 138 to 990 s each on 16 vCPUs (AMD EPYC, Intel Xeon).", "optB88-vdW single point on a slab in our DFT code, with a search for lower electronic states, 3 runs (96 to 110 atoms): 26 to 860 s each on 16 vCPUs (AMD EPYC, Intel Xeon).", "RPBE single point on a slab in our DFT code, with a search for lower electronic states, 3 runs (96 to 110 atoms): 19 to 199 s each on 16 vCPUs (AMD EPYC, Intel Xeon).", "searches for saddles and their ends with a learned potential, and not DFT (110 atoms): 26 s on one shared H100.", "rev-vdW-DF2 force constants of an adsorbate by finite differences in our DFT code, 6 runs (110 atoms): 518 to 1,637 s each on 16 vCPUs (AMD EPYC, Intel Xeon)."]}